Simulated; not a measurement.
{"formula": "NdAg2Ge2", "space_group": "I4/mmm", "property": "surface energy and work function", "of": {"face": "(1 0 3)", "termination": "Ag, with Ge at 0.22 Å beneath it as cut"}, "method": {"name": "r²SCAN on a slab", "program": "our DFT code", "known_error": "In our r²SCAN tests, work functions were 0.2 eV too low on average and up to 0.7 (37 faces of 16 crystals), and five elements' mean surface energies within 21% of measurement; compounds' are untested."}, "notes": ["The surface stress is rough: in our test on one face of a metal, it went from 0.8 to 1.9 N/m with the mesh and the thickness.", "The slab is bare and stoichiometric. A learned potential (PET-OMat) chose its cut and starting positions, from which r²SCAN relaxed it. A reconstruction may have been missed, and no other thickness was tried.", "The remaining notes are on the crystal's structure and ground state.", "Nd is calculated as trivalent, with its 4f electrons held in the core, so their moment and levels are left out. Its PAW file is pslibrary's, regenerated with an added f projector that was set by agreement with VASP."], "structure": {"cell": {"a": 4.285, "c": 11.049}, "sites": [["Nd", "2a", 0, 0, 0], ["Ag", "4d", 0, 0.5, 0.25], ["Ge", "4e", 0, 0, 0.39]], "relaxed_in": "r²SCAN", "starting_structure": "a calculated one from the Materials Project", "slab": {"atoms": 30, "thickness_A": 16.8, "surface_cell": {"a": 4.29, "b": 8.74, "gamma": 104.2}}}, "values": {"surface_energy_J_per_m2": 0.93, "work_function_eV": 4.04, "tensile_surface_stress_averaged_over_directions_N_per_m": 1.0, "outer_atoms_move_out_from_slab_middle_A": {"Ag": -0.31}}, "ground_state": {"method": "r²SCAN", "program": "our DFT code", "energy_above_hull_meV_per_atom": 0, "magnetic_order_without_4f_moments": "none"}, "notes_on_the_results": {"notes": ["The cut breaks 16.5 Nd–Ag (3.50 Å), 11.0 Nd–Ge (3.26 Å), 5.5 Ag–Ag (3.03 Å), 5.5 Ag–Ge (2.64 Å) and 2.8 Ge–Ge (2.43 Å) bonds per nm², for the two new faces together."]}, "run_times": {"this_property": ["The learned potential PET-OMat, first guess at the structure, which DFT may not use (5 atoms): 9 s on 4 vCPUs (AMD EPYC).", "The learned potential PET-OMat, screening and relaxations of candidate slabs, 3 runs (at most 112 atoms): from 25 s (1 face) to 1.8 min (12 faces) on 16 vCPUs (AMD EPYC), summing to 2.7 min.", "Our DFT code, r²SCAN relaxation in a fixed cell, 4 runs (cell with vacuum): from 44 s (30 atoms, 36 k-points, 5 steps) to 2.2 min (30 atoms, 45 k-points, 7 steps) on 16 vCPUs (Intel Xeon), summing to 5.6 min.", "Our DFT code, r²SCAN single point, 6 runs: from 23 s (10 atoms, 972 k-points) to 2.2 min (40 atoms, 63 k-points, cell with vacuum) on 16 vCPUs, summing to 6.1 min.", "Our DFT code, r²SCAN single point, 2 runs (5 atoms): 96 s (2,873 k-points) and 2.3 min (2,184 k-points) on 4 vCPUs (Intel Xeon).", "Together these used 4.1 vCPU-hours.", "These runs were for 4 cuts of its faces together."]}}